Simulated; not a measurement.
{"formula": "SrLaAgSe2S", "space_group": "Cmcm", "property": "Bader charges", "method": {"name": "r²SCAN+rVV10, with Bader's analysis of the density", "program": "our DFT code", "known_error": "In our tests on over 100 crystals, our DFT code's and VASP's mean charges of an element differed by 0.01 e in the median, and by about 0.3 e at most, in perchlorates, where our DFT code's match a calculation with all the electrons."}, "notes": ["A Bader charge is not an oxidation state: in a salt it's usually smaller, and in an alloy it also counts how the atoms share the space.", "Our own script averages the atoms' charges, and gives any maximum of the density on a bond between two like atoms of a non-metal or metalloid to those atoms.", "The remaining notes are on the crystal's structure and ground state.", "r²SCAN+rVV10 puts Cu's and Ag's filled d levels too high, so such a compound's gap is typically 0.6 to 1.1 eV too narrow, and can close."], "values": {"mean_charges_e": {"Ag": 0.15, "Sr": 1.55, "La": 1.83, "Se": -1.17, "S": -1.2}, "mean_basin_volumes_Å3": {"Ag": 20.4, "Sr": 19.8, "La": 20.9, "Se": 33.8, "S": 27.3}}, "structure": {"cell": {"a": 4.251, "b": 13.63, "c": 10.77}, "sites": [["Ag", "4c", 0, 0.4772, 0.25], ["Sr", "4c", 0, 0.7426, 0.25], ["La", "4a", 0, 0, 0], ["Se", "8f", 0, 0.352, 0.065], ["S", "4c", 0, 0.0852, 0.25]], "relaxed_in": "r²SCAN+rVV10", "starting_structure": "a calculated one from the Open Quantum Materials Database"}, "ground_state": {"method": "r²SCAN+rVV10", "program": "our DFT code", "energy_above_hull_meV_per_atom": 26, "magnetic_order": "none"}, "run_times": {"this_property": ["Our DFT code, r²SCAN+rVV10 single point with Bader charges (12 atoms, 144 k-points): 30 s on 4 vCPUs (AMD EPYC)."]}}